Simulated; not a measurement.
{"formula": "Y4C3", "space_group": "I-43d", "property": "core-level binding energy in X-ray photoemission", "of": {"line": "C 1s"}, "method": {"name": "HSE06 without the valence electrons' spin–orbit coupling, with a core electron taken out of one atom in a supercell of 56 atoms, and the valence electrons relaxed (ΔSCF)", "program": "dft", "known_error": "In our tests without moments, this calculation in HSE06 missed 25 measured lines of B to Ti by 0.45 eV on average, mostly on the low side."}, "notes": ["The hole leaves the supercell charged. The DFT code adds 0.15 eV for its periodic images, with the electrons' permittivity of 13.8 that it gives in r²SCAN.", "Counted from the valence band's top, an energy tells as much of that top as of the atom's charge, and a spectrum that is counted from the Fermi level would lie higher.", "The energies are the calculation's own, with no measured line to set their scale. In the supercell, the DFT code's search for a lower state of the electrons was off. Satellites, vibrations and surfaces are left out.", "The remaining notes are on the crystal's structure and ground state.", "In an intermetallic compound, boride, carbide or silicide of a transition metal, the gap in r²SCAN can be too wide as well as too narrow."], "values": {"binding_energy_from_the_valence_band_top_eV": 280.77, "counted_from": "the valence band's top"}, "structure": {"cell": {"a": 7.879}, "sites": [["Y", "16c", 0.0447, 0.0447, 0.0447], ["C", "12a", 0.375, 0, 0.25]], "relaxed_in": "r²SCAN", "starting_structure": "a calculated one from the Alexandria database"}, "ground_state": {"method": "r²SCAN", "program": "dft", "energy_above_hull_meV_per_atom": 52, "magnetic_order": "none"}, "notes_on_the_results": {"notes": ["The same calculation in plain r²SCAN gives 281.26 eV. Part of that difference is the core's own, and alike in all of the element's crystals."]}, "run_times": {"this_property": ["HSE06 single point (14 atoms, 32 k-points): 18 s on 16 vCPUs (AMD EPYC).", "r²SCAN DFPT permittivity and Born charges with their ground state (14 atoms, 5×5×5 k-mesh, 7×7×7 k-mesh for the density and further k-points of its own for the field's response): 30 s on 16 vCPUs (AMD EPYC).", "pydefect, image-charge correction: 2 s on 4 vCPUs (AMD EPYC).", "HSE06 ΔSCF core-level binding energy from a ground state and a spin-polarised core-hole run (56 atoms, 2×2×2 k-mesh): 13 min on 32 vCPUs (AMD EPYC).", "r²SCAN single point (14 atoms, 32 k-points): 9 s on 4 vCPUs (AMD EPYC).", "r²SCAN ΔSCF core-level binding energy from a ground state and a spin-polarised core-hole run (56 atoms, 2×2×2 k-mesh): 60 s on 16 vCPUs (AMD EPYC).", "Together these used 7.7 vCPU-hours."]}}